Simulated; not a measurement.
{"formula": "Rb2KAl3F12", "space_group": "R-3m", "property": "orbital make-up of the electronic states", "method": {"name": "r²SCAN, with Löwdin's projections of the states", "program": "our DFT code", "known_error": "In our tests on 61 crystals, our DFT code and VASP agreed within 0.05 eV on a centre and 1 point on a share nine times in ten, but another choice of orbitals often changes a share by 10 to 60% of itself, and typically moves a centre by 0.1 eV, or by 0.3 for an early metal's d and 0.7 for a metal's p."}, "notes": ["Our DFT code projects the states on free atoms' orbitals, made orthogonal by Löwdin's method, and our own script averages over energy, so counts and shares are approximate.", "A shell's centre is the mean energy of the middle 80% of its filled states, over all its element's atoms, and its marks are the means around their 10% and 90% points. Its count includes its share of the bonds, so a formally empty shell has one too.", "What a shell has below the lowest energy that is counted, as in the 2s bands of N, O and F, is left out, so its count can be short.", "Energies are from the valence-band top, and states are counted down to −12 eV, or −17 for Rb 4p and K 3p. A shell may have gaps between its marks, so its centre is a mean and needn't be a level. Weight in a distant band can pull a mark far out, and the centre too.", "The shares of the highest filled and the lowest empty state are means over any states that are degenerate with them. Those within 0.3 eV can differ, since a flatter band nearby can outweigh that state.", "These states are calculated without spin–orbit coupling, which would split Rb 4p.", "The remaining notes are on the crystal's structure and ground state.", "The gap of a halide in r²SCAN is typically 25 to 35% too narrow, by our tests."], "caution": "Some of these results are doubtful; see the notes after them.", "structure": {"cell": {"a": 7.041, "c": 17.931}, "sites": [["Rb", "6c", 0, 0, 0.3811], ["K", "3a", 0, 0, 0], ["Al", "9d", 0.5, 0, 0.5], ["F", "18h", 0.1252, 0.8748, 0.1553], ["F", "18h", 0.1471, 0.8529, 0.7367]], "relaxed_in": "r²SCAN", "starting_structure": "a calculated one from the Alexandria database"}, "values": {"filled_shells": {"Rb 4p": {"electrons_per_atom": 6.0, "centre_eV": -6.72, "lower_mark_eV": -6.8, "upper_mark_eV": -6.6}, "K 3p": {"electrons_per_atom": 6.0, "centre_eV": -8.77, "lower_mark_eV": -8.9, "upper_mark_eV": -8.7}, "Al 3p": {"electrons_per_atom": 0.5, "centre_eV": -3.47, "lower_mark_eV": -5.3, "upper_mark_eV": -1.1}, "F 2p": {"electrons_per_atom": 5.7, "centre_eV": -1.69, "lower_mark_eV": -4.2, "upper_mark_eV": -0.1}}, "shares_within_0.3_eV_of_the_valence_band_top_percent": {"F 2p": 99, "the rest": 1}, "shares_within_0.3_eV_of_the_conduction_band_bottom_percent": {"F 2p": 1, "Al 3p": 1, "the rest": 98}, "shares_of_the_highest_filled_state_percent": {"F 2p": 99, "the rest": 1}, "shares_of_the_lowest_empty_state_percent": {"the rest": 100}}, "ground_state": {"method": "r²SCAN", "program": "our DFT code", "energy_above_hull_meV_per_atom": 5, "magnetic_order": "none"}, "notes_on_the_results": {"notes": ["The highest energy at which Rb 4p holds most of the states is −6.57 eV, and the next band begins 0.70 eV above that. The highest energy at which K 3p holds most of the states is −8.72 eV, and the next band begins 1.90 eV above that.", "The rest of the states lies in shells that aren't named, such as most elements' outer s, or in no orbital, as between the atoms. At the conduction-band bottom it is so large that the named shells are a poor description. Most metals' empty p shells aren't projected on, so their neighbours' counts and shares take in part of that weight."]}, "run_times": {"this_property": ["Our DFT code, r²SCAN single point with density of states (18 atoms, 5×5×5 k-mesh, 10×10×10 k-mesh for the density of states): 27 s on 16 vCPUs (Intel Xeon)."]}}